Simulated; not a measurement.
{"formula": "RbCaMnBr5", "space_group": "C2/c", "property": "relaxed structure and formation energy", "method": {"name": "r²SCAN+U+rVV10 (U = 1.7 eV on Mn)", "program": "dft", "known_error": "On oxides and halides with a U in our tests, it missed measured formation enthalpies by 0.03 eV per atom and volumes by 2% on average. Its competing phases and elements may have used any of our builds. Put on one zero, their energies agreed within 0.13 meV per atom in nine of ten, but about one magnetic run in fifty ended in another state."}, "notes": ["A learned potential took the relaxation's first steps, and DFT finished it. No distortion of lower symmetry was looked for, except any that an order of spins or orbitals brings, so the crystal may be unstable against one.", "The hull is built from a list of measured and predicted phases of these elements, in the same method. Most of those were relaxed by a learned potential and then loosely by DFT, which in a few left the potential's cell as it was.", "The energies of the metals with a U, and of O₂, F₂ and Cl₂, each have a shift that is fitted to measured formation enthalpies.", "A label such as Br1 counts that element's sites, in the structure's order.", "The formation energy is relative to bcc Rb, fcc Ca, Mn's fitted energy and solid Br₂.", "Our list of phases has no other structure of this formula, so none was compared.", "Its gap is called direct or indirect in the zone of the magnetic cell, which is twice as large as the crystal's primitive cell and folds its bands.", "In our tests on five chlorides and bromides, the gap in r²SCAN with a U was up to 1.5 eV too narrow.", "r²SCAN+U+rVV10 can choose the wrong magnetic order, or give one to a crystal that really has none."], "caution": "Some of these results are doubtful; see the notes after them.", "structure": {"cell": {"a": 9.366, "b": 12.659, "c": 10.177, "beta": 112.15}, "sites": [["Rb", "4e", 0, 0.3501, 0.25], ["Ca", "4a", 0, 0, 0], ["Mn", "4e", 0, 0.6838, 0.25], ["Br", "4e", 0, 0.0868, 0.25], ["Br", "8f", 0.1216, 0.2075, 0.6142], ["Br", "8f", 0.1821, 0.4303, 0.9465]], "relaxed_in": "r²SCAN+U+rVV10 (U = 1.7 eV on Mn)", "before_relaxation": {"source": "a calculated one from the Alexandria database", "space_group": "C2/c", "cell": {"a": 9.656, "b": 12.895, "c": 10.522, "beta": 113.23}, "sites": [["Rb", "4e", 0, 0.3424, 0.25], ["Ca", "4a", 0, 0, 0], ["Mn", "4e", 0, 0.684, 0.25], ["Br", "4e", 0, 0.0795, 0.25], ["Br", "8f", 0.1114, 0.2083, 0.6148], ["Br", "8f", 0.1818, 0.433, 0.9311]]}}, "values": {"formation_energy_eV_per_atom": -1.806, "energy_above_hull_meV_per_atom": 54, "band_gap_eV": 4.55, "gap_is_direct": true, "least_direct_gap_eV": 4.55, "density_g_per_cm3": 3.45, "volume_Å3_per_atom": 34.93, "magnetic_order": "antiferromagnetic", "kind_of_order_is_decided_in_this_method": false, "net_moment_μB_per_formula_unit": 0.0, "dimensions_of_bonding": 3, "is_polar": false, "nearest_neighbours_Å": {"Mn–Br": 2.51, "Ca–Br": 2.77, "Rb–Br": 3.33}, "neighbours": {"Rb": "9 Br at 3.33 to 4.18 Å", "Ca": "6 Br (2 at 2.77, 2 at 2.92 and 2 at 2.95 Å) [CaBr₆ octahedron, angles 83 to 97°]", "Mn": "4 Br (2 at 2.51 and 2 at 2.53 Å) [MnBr₄ tetrahedron, angles 101 to 116°]", "Br1": "2 Ca at 2.77 Å (133° apart) and 1 Rb at 3.33 Å", "Br2": "1 Mn at 2.51 Å, 1 Ca at 2.92 Å and 2 Rb at 3.36 and 3.89 Å", "Br3": "1 Mn at 2.53 Å, 1 Ca at 2.95 Å and 2 Rb at 3.47 and 4.18 Å"}, "lowest_mixture_of_other_formulas": [{"formula": "RbCaBr3", "space_group": "Cmcm", "share_of_atoms": 0.625, "formation_energy_eV_per_atom": -2.219, "structure_is_by_analogy": true}, {"formula": "MnBr2", "space_group": "P-3m1", "share_of_atoms": 0.375, "formation_energy_eV_per_atom": -1.259, "structure_is_from": "the Materials Project"}], "energy_above_that_mixture_meV_per_atom": 54}, "notes_on_the_results": {"notes": ["The lowest orders that were compared lie within 1 meV per magnetic atom of each other, so in this method the crystal would order only below about 10 K, if at all, unless other pairs of spins couple more strongly.", "Through its 6 Br, Ca shares corners with 2 Ca (Ca–Br–Ca 133°) and 4 Mn. Through its 4 Br, Mn shares corners with 4 Ca. That count leaves out Rb.", "The magnetic order is undecided, since the lowest states are too close to rank with confidence.", "The gap depends on the order: in r²SCAN+U+rVV10 and on the same k-points, another state, with a net moment of 5.0 μB per formula unit, has a gap that is 0.26 eV narrower.", "Occupations of the d shells' natural orbitals, out of 1 for each spin, with U = 1.7 eV on Mn: Mn, majority 1.00 × 4, 0.99 and minority 0.08, 0.07, 0.06, 0.04, 0.03."]}, "run_times": {"relaxation_and_ground_state": ["The learned potential PET-OMat, first guess at the structure, which DFT may not use (16 atoms): 7 s on 4 vCPUs (AMD EPYC).", "r²SCAN+U+rVV10 single point, 16 runs (spin-polarised): from 5 s (16 atoms, 18 k-points) to 55 s (32 atoms, 48 k-points) on 16 vCPUs, summing to 4.4 min.", "r²SCAN+U+rVV10 relaxation (16 atoms, 18 k-points, spin-polarised, 6 steps): 19 s on 16 vCPUs (Intel Xeon).", "r²SCAN+U+rVV10 single point with band energies, 2 runs (32 atoms, 48 k-points, spin-polarised): 25 s (bands at 5 k-points) and 1.8 min (bands at 34 k-points) on 16 vCPUs.", "Together these used 1.9 vCPU-hours."]}}